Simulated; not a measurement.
{"formula": "NpNbO4", "space_group": "C2/c", "property": "magnetic ground state among collinear orders", "method": {"name": "r²SCAN+U (U = 1 eV on Np)", "program": "dft", "known_error": "Our tests don't give its error for the magnetic order of a compound of Np or Pu, and it can choose the wrong order, or give one to a crystal that really has none."}, "notes": ["The moments are spins alone, and a site's is that within a sphere whose radius is about 0.4 of its atom's shortest bond.", "The values with spin–orbit coupling rest on a further run, with no atom moved and the spins started along c. All the others leave it out. A small change in an actinide's spin doesn't show that the coupling matters little.", "The moments on neptunium are the spins alone, without the orbital moment, which opposes the spin and is usually as large or larger. The real moments on neptunium, and their order, may be quite different, or they may vanish.", "With spin–orbit coupling a gap in r²SCAN+U is usually too narrow, so it needn't be nearer the real one than the gap without."], "caution": "Some of these results are doubtful; see the notes after them.", "structure": {"cell": {"a": 7.256, "b": 11.372, "c": 5.171, "beta": 130.76}, "sites": [["Np", "4e", 0, 0.1313, 0.25], ["Nb", "4e", 0, 0.6028, 0.25], ["O", "8f", 0.1507, 0.2932, 0.6606], ["O", "8f", 0.2375, 0.4676, 0.1922]], "relaxed_in": "r²SCAN+U (U = 1 eV on Np)", "starting_structure": "a calculated one, made by putting other elements into a structure from the Materials Project or the Crystallography Open Database and relaxing it with the learned potential PET-OMat"}, "values": {"magnetic_order": "antiferromagnetic", "kind_of_order_is_decided_in_this_method": true, "net_moment_μB_per_formula_unit": 0.0, "site_moments_μB": {"Np": [3.45, -3.45]}, "with_spin_orbit": {"sizes_of_spin_moments_μB": {"Np": 3.31}}, "without_it_on_the_same_k_points": {"sizes_of_spin_moments_μB": {"Np": 3.45}}, "list_of_orders": [{"order": "the ground state's order (spins opposed in none of the Np–Np pairs at 3.86 Å, all at 3.95 Å and all at 6.75 Å)", "energy_meV_per_magnetic_atom": -4.3}, {"order": "spins opposed in half of the Np–Np pairs at 3.86 Å, all at 3.95 Å and half at 6.75 Å", "energy_meV_per_magnetic_atom": -3.6}, {"order": "spins opposed in all of the Np–Np pairs at 3.86 Å, all at 3.95 Å and none at 6.75 Å", "energy_meV_per_magnetic_atom": -3.0}, {"order": "spins opposed in none of the Np–Np pairs at 3.86 Å, half at 3.95 Å and half at 6.75 Å", "energy_meV_per_magnetic_atom": -1.5}, {"order": "parallel spins", "energy_meV_per_magnetic_atom": 0}]}, "ground_state": {"method": "r²SCAN+U", "program": "dft", "energy_above_hull_meV_per_atom": 0}, "notes_on_the_results": {"notes": ["By their coarse meshes of k-points, the list's energies can be several meV off.", "Spins are parallel out to 3.86 Å, and opposed in all of the Np–Np pairs at 3.95 Å and in none at 5.17 Å. The spins form alternating (1 0 −1) layers, 2.6 Å apart.", "This is the lowest state found from ten collinear starts. The list's distances and energies, per Np, are from rougher runs with fewer k-points, on the structure relaxed from parallel spins. With the full k-points, and relaxed only where that promised a gain, this state lies 4.4 meV per Np below parallel spins. Relaxing this order promised next to no gain, so its structure is the one to which the parallel start relaxed. The list leaves out further states, from −0.9 up.", "The electrons with a U may settle in several states, and this is the lowest that a search found in this cell."]}}